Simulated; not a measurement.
{"formula": "Cr3NbS8", "space_group": "R-3m", "property": "orbital make-up of the electronic states", "method": {"name": "r²SCAN, with Löwdin's projections of the states", "program": "our DFT code", "known_error": "In our tests on 61 crystals, our DFT code and VASP agreed within 0.05 eV on a centre and 1 point on a share nine times in ten, but another choice of orbitals often changes a share by 10 to 60% of itself, and typically moves a centre by 0.1 eV, or by 0.3 for an early metal's d and 0.7 for a metal's p."}, "notes": ["Our DFT code projects the states on free atoms' orbitals, made orthogonal by Löwdin's method, and our own script averages over energy, so counts and shares are approximate.", "A shell's centre is the mean energy of the middle 80% of its filled states, over all its element's atoms, and its marks are the means around their 10% and 90% points. Its count includes its share of the bonds, so a formally empty shell has one too.", "Energies are from the Fermi level, and states are counted down to −17 eV. A shell may have gaps between its marks, so its centre is a mean and needn't be a level. Weight in a distant band can pull a mark far out, and the centre too.", "Densities of states are of both spins, and are converged to about 5%, except beside narrow peaks and in dips. Those at the Fermi level are averaged over about 0.1 eV, so beside a steep edge they take in its tail.", "The rest of the states lies in shells that aren't named, such as most elements' outer s, or in no orbital, as between the atoms. Most metals' empty p shells aren't projected on, so their neighbours' counts and shares take in part of that weight.", "The remaining notes are on the crystal's structure and ground state.", "Without a U, r²SCAN can turn an insulating sulfide or selenide with moments into a metal, as r²SCAN did GaV₄S₈ in our tests, though most such metals had no gap in HSE06 either.", "r²SCAN can give a metal moments that are too large, or that the real one lacks, and can choose the wrong order."], "values": {"filled_shells": {"Cr 3d": {"electrons_per_atom": 4.7, "centre_eV": -2.23, "lower_mark_eV": -5.6, "upper_mark_eV": -0.6}, "Nb 4d": {"electrons_per_atom": 3.8, "centre_eV": null, "lower_mark_eV": null, "upper_mark_eV": -1.5}, "S 3p": {"electrons_per_atom": 4.5, "centre_eV": -2.79, "lower_mark_eV": -4.7, "upper_mark_eV": -0.8}}, "states_at_the_fermi_level_per_eV_per_atom": 0.55, "mean_states_per_eV_per_atom_in_ranges_from_the_fermi_level": {"−1.5 to 0 eV": 0.78, "−0.3 to 0 eV": 0.55, "0 to 0.3 eV": 0.41, "0 to 1.5 eV": 0.29}, "shares_at_the_fermi_level_percent": {"S 3p": 64, "Cr 3d": 31, "Nb 4d": 2, "the rest": 3}, "states_at_the_fermi_level_per_eV_per_atom_of_its_element": {"Cr 3d": 0.69, "Nb 4d": 0.13, "S 3p": 0.52}}, "structure": {"cell": {"a": 6.913, "c": 16.404}, "sites": [["Cr", "9d", 0.5, 0, 0.5], ["Nb", "3a", 0, 0, 0], ["S", "6c", 0, 0, 0.2451], ["S", "18h", 0.1671, 0.8329, 0.5802]], "relaxed_in": "r²SCAN", "starting_structure": "a calculated one from the Materials Project"}, "ground_state": {"method": "r²SCAN", "program": "our DFT code", "energy_above_hull_meV_per_atom": 111, "magnetic_order": "ferromagnetic"}, "notes_on_the_results": {"notes": ["Part of Nb 4d lies far down, among the s bands, which pull its lower mark down to −10.3 eV, and can pull its centre too, which comes out at −4.00 eV, so neither is given as a value.", "Within 1.5 eV of the Fermi level the density of states, per eV and atom and averaged over about 0.1 eV, is highest (1.11) at −0.90 eV. Within 1.5 eV of the Fermi level it is lowest (0.049) at +0.60 eV."]}, "run_times": {"this_property": ["Our DFT code, r²SCAN single point with density of states (12 atoms, 7×7×7 k-mesh, 12×12×12 k-mesh for the density of states, spin-polarised): 55 s on 16 vCPUs (AMD EPYC)."]}}